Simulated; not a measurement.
{"formula": "Ge4Te3Se", "space_group": "P2/c", "property": "lattice thermal conductivity", "of": {"temperature_K": 300}, "method": {"name": "harmonic phonons by finite displacements in r²SCAN+rVV10", "program": "Our DFT code for the forces and phonopy 4.13 for the interpolation, with our own scripts for the force constants and sums", "known_error": "In our tests of r²SCAN, 11 of 136 crystals with a measured structure had an imaginary mode, and in 7 crystals whose lowest mode was at 20i to 73i cm⁻¹, VASP's lay within 9 cm⁻¹ of it."}, "notes": ["The values leave out spin–orbit coupling."], "caution": "Some of these results are doubtful; see the notes after them.", "values": {"conductivity_W_per_m_K": null}, "structure": {"cell": {"a": 7.178, "b": 8.523, "c": 7.197, "beta": 109.95}, "sites": [["Ge", "4g", 0.2473, 0.1483, 0.4917], ["Ge", "4g", 0.2679, 0.3413, 0.0157], ["Te", "2e", 0, 0.3722, 0.25], ["Te", "2e", 0, 0.8774, 0.25], ["Te", "2f", 0.5, 0.6231, 0.25], ["Se", "2f", 0.5, 0.1377, 0.25]], "relaxed_in": "r²SCAN+rVV10", "starting_structure": "a calculated one from the Alexandria database"}, "ground_state": {"method": "r²SCAN+rVV10", "program": "our DFT code", "energy_above_hull_meV_per_atom": 60, "magnetic_order": "none"}, "notes_on_the_results": {"notes": ["No conductivity was calculated, since the Boltzmann equation needs every phonon to be real.", "There are imaginary modes at 4 of the 8 wavevectors that were calculated. The lowest calculated mode is 96i cm⁻¹ at Γ. It has 60% of its kinetic energy on Ge, 21% on Te and 19% on Se. Ge moves furthest. So the crystal would distort at 0 K, unless zero-point motion prevents it. Heat can make such a structure stable, which harmonic phonons can't show.", "The remaining notes are on the crystal's structure and ground state.", "In r²SCAN+rVV10, a gap as narrow as this crystal's is often half the real one, or less."]}, "run_times": {"this_property": ["Our DFT code, r²SCAN+rVV10 single point, 115 runs: from 19 s (16 atoms, 128 k-points) to 2.2 min (32 atoms, 64 k-points) on 16 vCPUs (AMD EPYC), summing to 2.2 h.", "Our DFT code, r²SCAN DFPT permittivity and Born charges with their ground state (16 atoms, 120 k-points, further k-points of its own for the field's response): 9.6 min on 16 vCPUs (AMD EPYC).", "phonopy, phonon spectrum and thermal properties from given force constants (16 atoms): 3 s on 4 vCPUs (AMD EPYC).", "phonopy, phonon density of states from given force constants (16 atoms): 2 s on 4 vCPUs (AMD EPYC).", "Together these used 37 vCPU-hours."]}}